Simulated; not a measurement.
{"formula": "Ga4TiO8", "space_group": "C2/m", "property": "point defect", "of": {"defect": "interstitial H"}, "method": {"name": "HSE06 supercell at one k-point, with the atoms held where r²SCAN left them after a search in PBEsol, and corrected for its size", "program": "VASP 6.6.1, with our DFT code for the band gap and the permittivities, and pydefect 0.10.1 for the correction"}, "notes": ["Charges from +1 to −1 were calculated, in a supercell of 65 atoms whose images lie 9.5 Å apart. There, at one mean-value k-point, away from Γ, VASP relaxed eleven defect structures with PBEsol, and then, with r²SCAN, the best at each charge that the defect held. A relaxation stops, often at its first step in the second functional, once it is predicted to gain under 4 meV more in the first or 8 meV in the second, and that gain is counted. One that runs out of steps may have up to 50 meV left. The size correction (after Kumagai and Oba) uses a static permittivity of 10 to 79 by axis.", "Only its likeliest places were calculated, so a lower one may have been missed. Only the nearest neighbours are listed, so longer bonds may be left out.", "In such a compound of Ti, HSE06's gap may be too wide as well as too narrow, and the levels' depths err with it.", "The remaining notes are on the crystal's structure and ground state.", "The gap in r²SCAN is typically 20 to 30% too narrow, by our tests."], "values": {"host_band_gap_eV": 4.26, "stable_charges": [1, 0], "further_charges_may_be_stable": true, "transition_levels": [{"charges": "+1/0", "above_valence_band_eV": 3.63, "below_conduction_band_eV": 0.63}]}, "structure": {"cell": {"a": 12.234, "b": 3.023, "c": 9.495, "beta": 124.29}, "sites": [["Ga", "4i", 0.2402, 0, 0.6362], ["Ga", "4i", 0.4642, 0, 0.2877], ["Ti", "2a", 0, 0, 0], ["O", "4i", 0.1076, 0, 0.6891], ["O", "4i", 0.1657, 0, 0.2202], ["O", "4i", 0.3547, 0, 0.5406], ["O", "4i", 0.4428, 0, 0.0794]], "relaxed_in": "r²SCAN", "starting_structure": "a calculated one from the Materials Project"}, "ground_state": {"method": "r²SCAN", "program": "our DFT code", "energy_above_hull_meV_per_atom": 5, "magnetic_order": "none"}, "notes_on_the_results": {"notes": ["VASP then ran HSE06 on three of the defect's structures and on the perfect cell, with the atoms held. Those are the states that were stable in r²SCAN or might become so, and the hybrid hasn't tested any other charge. The valence-band top is the perfect cell's highest level, moved by r²SCAN's step from its k-point to the true top, and the gap of 4.3 eV is HSE06's by our DFT code.", "As the Fermi level rises through the gap, the defect's charge goes from +1 to 0. (+1/0) lies 3.63 eV above the valence-band top and 0.63 eV below the conduction-band bottom. No negative state was found to be stable in the gap (but no starting structure put a second electron into the first one's distortion).", "Counting from the valence-band top, the study from r²SCAN's energies, in the same gap, has (+1/0) at 3.50 eV. That study's energy at a charge of 0 isn't plain r²SCAN's, whose self-interaction tends to spread a carrier. The trapped electron's energy is taken from its orbital, as calculated in the same structure without that carrier.", "At a charge of +1, it has 1 O at 0.99 Å. At a charge of 0, with one unpaired electron and 69% of the atoms' spin on one Ti, it has 1 O at 0.98 Å.", "With self-interaction taken out, the study in r²SCAN traps an electron 0.76 eV from the conduction-band bottom, at a charge of 0. Methods can differ by half an eV or more on such a carrier, even on one structure."], "on_the_method": {"known_error": "This sort of defect wasn't checked systematically, but donors' levels deeper than 0.1 eV were 0.3 eV from measured ones on average, and anion vacancies' 0.5 eV."}}, "run_times": {"this_property": ["Our DFT code, r²SCAN single point (13 atoms, 81 k-points): 9 s on 4 vCPUs (AMD EPYC).", "Our DFT code, HSE06 single point with band energies (13 atoms, 81 k-points, bands at 1 k-point): 51 s on 16 vCPUs (AMD EPYC).", "Our DFT code, r²SCAN single point with band energies (13 atoms, 135 k-points, bands at 4 k-points): 10 s on 4 vCPUs (AMD EPYC).", "Our DFT code, r²SCAN DFPT Γ-point phonons, permittivity and Born charges with their ground state (13 atoms, 81 k-points, further k-points of its own for the field's response): 31 s on 16 vCPUs (AMD EPYC).", "Our DFT code, r²SCAN DFPT Γ-point phonons with their ground state (13 atoms, 240 k-points): 30 s on 16 vCPUs (AMD EPYC).", "pydefect, finite-size charge corrections, 19 runs: 2 to 5 s each on 4 vCPUs (AMD EPYC), summing to 58 s.", "Its runs, timed or not, include those on the perfect crystal, and the semilocal search for the defect's structures."]}}